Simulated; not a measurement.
{"series": "The residual resistivity of amorphous Mo–Si–N with about 25 at.% N", "what_changes": "the share of Si, in place of Mo", "about": "These values are gathered from the members' own records, and the series may have further members that aren't given here. A pair of members is compared in the methods that have both. The methods disagree on it if two put it in opposite orders, each by more than any stated margin, and it's otherwise too close to tell if one is within that margin. Signs are counted likewise. A percentage is null where the mean size is within the margin. Agreement between methods doesn't show that they're right.", "quantities": [{"quantity": "the residual resistivity, in µΩ·cm", "methods_and_checks": ["The Kubo–Greenwood formula on plane-wave DFT in VASP, with our own extrapolation from an added scattering rate η to none, in three glasses of about 140 atoms that a learned potential quenched, with their atoms at rest after relaxations by a learned potential and then PBEsol. The cells' scatter leaves a value unsure by several per cent or more, in all the methods alike, so close members' order is unsure. We haven't tested the size of the glass's cell, or the speed of its quench. This method missed its lab check on glasses. r²SCAN (or PBEsol, for one with moments) was off by a factor of 1.5 on average, where our limit for passing is 1.35, against the measured resistivities of 14 amorphous alloys of transition metals with Si, Al or N. It was too low for 12 of them, and sevenfold too low for the richest in Si. It also put two of Ti with Si in the wrong order, among three pairs that differ only in composition. All were of two elements, only one had N, and none had Cu, Ru, Rh, Ir, B, C, O or two transition metals."], "members": [{"member": "15.0 at.% Si", "note": "Its Si atoms have on average 0.1 N within 2.2 Å. So fast a quench keeps much of the melt's chemical order, and a real film may have more such bonds, and another resistivity.", "r²SCAN": 170.0, "PBEsol": 163.0, "LDA": 162.0}, {"member": "30.0 at.% Si", "note": "Its Si atoms have on average 0.8 N within 2.2 Å. So fast a quench keeps much of the melt's chemical order, and a real film may have more such bonds, and another resistivity.", "r²SCAN": 244.0, "PBEsol": 230.0, "LDA": 228.0}, {"member": "45.0 at.% Si", "note": "Above about 300 µΩ·cm, localisation and the functionals' too small gaps matter, so the true value may be far higher. In our lab check, glasses with 65% of Si or more came out too low, by up to sevenfold. Its Si atoms have on average 1.2 N within 2.2 Å. So fast a quench keeps much of the melt's chemical order, and a real film may have more such bonds, and another resistivity.", "r²SCAN": 477.0, "PBEsol": 436.0, "LDA": 433.0}], "agreement": {"margin": 10.0, "all methods": {"on_each_member's_sign": {"agree": 3, "disagree": 0}, "on_each_pair's_order": {"agree": 3, "disagree": 0}}, "PBEsol against r²SCAN": {"on_each_member's_sign": {"agree": 3, "disagree": 0}, "on_each_pair's_order": {"agree": 3, "disagree": 0}, "mean_difference": -20.7, "mean_absolute_difference_as_percent_of_the_mean_size": 7.0, "mean_absolute_difference_in_changes_between_members_as_percent_of_their_mean_size": 11.1}, "LDA against r²SCAN": {"on_each_member's_sign": {"agree": 3, "disagree": 0}, "on_each_pair's_order": {"agree": 3, "disagree": 0}, "mean_difference": -22.7, "mean_absolute_difference_as_percent_of_the_mean_size": 7.6, "mean_absolute_difference_in_changes_between_members_as_percent_of_their_mean_size": 11.7}}}]}